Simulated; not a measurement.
{"formula": "La3Sb2O", "space_group": "Pnma", "property": "magnetic ground state among collinear orders", "method": {"name": "r²SCAN+rVV10", "program": "dft", "known_error": "On metals with no moment on V to Ni or in an f shell in our tests, it told rightly whether a magnet has a net moment or is an antiferromagnet in 4 of 7, gave moments to 7 of 18 that have no magnetic order, and made weak magnets' moments several times too large. Its competing phases and elements may have used any of our builds. Put on one zero, their energies agreed within 0.13 meV per atom in nine of ten, but about one magnetic run in fifty ended in another state."}, "notes": ["The polarisation is averaged over about 0.1 eV.", "The values leave out spin–orbit coupling."], "caution": "Some of these results are doubtful; see the notes after them.", "values": {"magnetic_order": "ferromagnetic", "kind_of_order_is_decided_in_this_method": false, "net_moment_μB_per_formula_unit": 0.24, "magnetisation_T": 0.016, "spin_polarisation_at_fermi_level_percent": 2}, "structure": {"cell": {"a": 8.995, "b": 4.463, "c": 17.659}, "sites": [["La", "4c", 0.0168, 0.25, 0.1065], ["La", "4c", 0.144, 0.25, 0.5726], ["La", "4c", 0.3307, 0.25, 0.7689], ["Sb", "4c", 0.2425, 0.25, 0.9543], ["Sb", "4c", 0.4092, 0.25, 0.212], ["O", "4c", 0.3706, 0.25, 0.6363]], "relaxed_in": "r²SCAN+rVV10", "starting_structure": "a calculated one from the Alexandria database"}, "ground_state": {"method": "r²SCAN+rVV10", "program": "dft", "energy_above_hull_meV_per_atom": 39}, "notes_on_the_results": {"notes": ["The magnetic order is undecided, since a rougher run with opposed spins, which are slight within the atomic spheres, ended near or below parallel spins and wasn't followed up. The values are for the lowest of the other states. The moment lies between the atoms. DFT often gives a metal weak moments that the real one lacks, so this one's may not be real.", "No state is clearly lower than this one, of those found from eight collinear starts. One rougher run, whose opposed spins are slight within the atomic spheres, ended 0.8 meV per magnetic atom above parallel spins, and isn't counted among the other states. The atoms that count as magnetic here are 2/3 of the La.", "Its states at the Fermi level have no value with spin–orbit coupling, since the ground state and the further runs with it and without it don't all have the same net moment, which may or may not be the coupling's doing."]}}